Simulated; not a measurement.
{"formula": "C5H6N4O", "space_group": "P2_1", "property": "spin–orbit splittings at the band edges", "method": {"name": "r²SCAN with spin–orbit coupling", "program": "dft", "known_error": "In our tests on 11 semiconductors with no atom heavier than tellurium, r²SCAN's split-off energies were typically 5% under the measured ones (in Carrier and Wei, arXiv:cond-mat/0403409), while its gaps are usually too narrow, and its spin splittings have had only one test against measurement (Sakano et al., arXiv:1205.3005)."}, "notes": ["The bands, and so the gap, were made self-consistent with spin–orbit coupling, with no atom moved.", "Coordinates of k are in the reciprocal axes of the conventional cell.", "The remaining notes are on the crystal's structure and ground state.", "In a crystal of molecules, the gap in r²SCAN+rVV10 was typically 35 to 45% narrower than by G₀W₀ in our tests."], "structure": {"cell": {"a": 3.581, "b": 10.426, "c": 14.849, "beta": 93.48}, "sites": [["C", "2a", 0.007, 0, 0.3507], ["C", "2a", 0.1042, 0.8212, 0.4367], ["C", "2a", 0.1345, 0.2496, 0.9344], ["C", "2a", 0.1569, 0.1734, 0.011], ["C", "2a", 0.1631, 0.558, 0.7323], ["C", "2a", 0.1877, 0.0731, 0.4194], ["C", "2a", 0.2681, 0.8947, 0.5062], ["C", "2a", 0.391, 0.0901, 0.8534], ["C", "2a", 0.4138, 0.0134, 0.9311], ["C", "2a", 0.4789, 0.5455, 0.2336], ["H", "2a", 0.0191, 0.3461, 0.9357], ["H", "2a", 0.0578, 0.3182, 0.3035], ["H", "2a", 0.0564, 0.2063, 0.0745], ["H", "2a", 0.0775, 0.7179, 0.4434], ["H", "2a", 0.2288, 0.1753, 0.4105], ["H", "2a", 0.2717, 0.3831, 0.7902], ["H", "2a", 0.3183, 0.2028, 0.7001], ["H", "2a", 0.3669, 0.8531, 0.5702], ["H", "2a", 0.4368, 0.5156, 0.8533], ["H", "2a", 0.4792, 0.8051, 0.8046], ["H", "2a", 0.5049, 0.5846, 0.3678], ["H", "2a", 0.4705, 0.4174, 0.0707], ["O", "2a", 0.1929, 0.4006, 0.3165], ["O", "2a", 0.3664, 0.7193, 0.8176], ["N", "2a", 0.0285, 0.3731, 0.6407], ["N", "2a", 0.1914, 0.6827, 0.7349], ["N", "2a", 0.2516, 0.2087, 0.8557], ["N", "2a", 0.299, 0.0544, 0.0093], ["N", "2a", 0.2937, 0.4794, 0.7981], ["N", "2a", 0.3149, 0.0213, 0.497], ["N", "2a", 0.3152, 0.4338, 0.2321], ["N", "2a", 0.4769, 0.1229, 0.6946]], "relaxed_in": "r²SCAN+rVV10", "starting_structure": "a measured one from the Crystallography Open Database"}, "values": {"r²SCAN_gap_without_the_coupling_eV": 2.25, "r²SCAN_gap_with_the_coupling_eV": 2.25, "valence_top_at": "Γ", "conduction_bottom_at": "zone-boundary point k = (0.5, 0, 0)", "valence_spin_splitting_meV": 0, "valence_spin_splitting_coefficient_α_eV_Å": "under 0.05", "conduction_spin_splitting_meV": 0, "conduction_spin_splitting_coefficient_α_eV_Å": "under 0.05"}, "ground_state": {"method": "r²SCAN+rVV10", "program": "dft", "energy_above_hull_meV_per_atom": 293, "magnetic_order": "none"}, "notes_on_the_results": {"notes": ["Without the coupling, neither edge is a threefold level that lies clear of the other bands, so no split-off energy is given.", "Spins at the valence edge: the band's two branches lie within 1 meV of each other. Near Γ they have no splitting that is linear in k, or one with a coefficient under 0.05 eV Å.", "Spins at the conduction edge: the band's two branches lie within 1 meV of each other. Near the zone-boundary point k = (0.5, 0, 0) they have no splitting that is linear in k, or one with a coefficient under 0.05 eV Å.", "The remaining notes are on the crystal's structure and ground state.", "Its volume ends 8% smaller than in the measured structure from which it began. The calculation leaves out thermal and zero-point expansion.", "Another structure of this formula, a measured one (COD 2239991) in space group P2_1/c, made of separate C₅H₆ON₄ molecules whose atoms are bonded differently, lies 11 meV per atom below the crystal."]}, "run_times": {"this_property": ["r²SCAN single point, 2 runs (64 atoms): 17 s (20 k-points) and 41 s (72 k-points) on 16 vCPUs (Intel Xeon).", "r²SCAN single point with band energies, 3 runs (64 atoms, 20 k-points): from 12 s (bands at 10 k-points) to 74 s (bands at 63 k-points) on 16 vCPUs, summing to 1.7 min.", "r²SCAN+SOC single point with band energies (64 atoms, 20 k-points, with a search for the band edges over many further k-points): 5.7 min on 16 vCPUs (Intel Xeon).", "Together these used 2.2 vCPU-hours."]}}